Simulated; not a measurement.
{"formula": "Li3P", "space_group": "P6_3/mmc", "property": "surface energy and band edges", "of": {"face": "(1 0 -1 0)", "termination": "half a plane of Li, with Li2P at 1.22 Å beneath it as cut"}, "method": {"name": "r²SCAN on a slab, with HSE06 for the band edges that are marked so", "program": "dft", "known_error": "In our tests on ten faces, ionisation energies were on average 0.4 eV off in HSE06 and 0.8 in r²SCAN, and up to 1.1 and 1.7 too low (MgO), and seven faces' affinities 0.3 and 0.4 eV off on average, and up to 0.9 and 1.2; the surface energy is untested."}, "notes": ["The cut leaves half of one plane on each side, and a face that ends in a whole plane can have very different values.", "The cut breaks 18.8 Li–P (2.44 to 2.74 Å) bonds per nm², besides 31.3 Li–Li (2.74 to 2.75 Å) contacts, for the two new faces together.", "The slab is bare and stoichiometric. A learned potential (PET-OMat) chose its cut and starting positions, from which r²SCAN relaxed it, with its middle held. A reconstruction may have been missed."], "caution": "The crystal's structure or ground state is in some doubt; see the notes after the results.", "values": {"surface_energy_J_per_m2": 0.56, "ionisation_energy_eV": 3.07, "electron_affinity_eV": 1.97, "ionisation_energy_hse06_eV": 3.28, "electron_affinity_hse06_eV": 1.98, "gap_at_face_eV": 1.1, "tensile_surface_stress_averaged_over_directions_N_per_m": 0.7, "outer_atoms_move_out_from_slab_middle_A": {"Li": -0.07}}, "structure": {"cell": {"a": 4.229, "c": 7.557}, "sites": [["Li", "2b", 0, 0, 0.25], ["Li", "4f", "1/3", "2/3", 0.5843], ["P", "2c", "1/3", "2/3", 0.25]], "relaxed_in": "r²SCAN", "starting_structure": "a measured one from the Crystallography Open Database", "slab": {"atoms": 40, "thickness_A": 18.3, "surface_cell": {"a": 4.23, "b": 7.56, "gamma": 90.0}}}, "ground_state": {"method": "r²SCAN", "program": "dft", "energy_above_hull_meV_per_atom": 0, "magnetic_order": "none"}, "notes_on_the_results": {"notes": ["The remaining notes are on the crystal's structure and ground state.", "Learned potentials relaxed some other structures of this formula and put them higher, and DFT didn't calculate them, so one may still be lower.", "At its size, the gap in r²SCAN is typically 20 to 40% too narrow, by our tests, and can be under half the real one."]}, "run_times": {"this_property": ["The learned potential PET-OMat, first guess at the structure, which DFT may not use (8 atoms): 17 s on 4 vCPUs (Intel Xeon).", "The learned potential PET-OMat, screening and relaxations of candidate slabs, 3 runs (at most 128 atoms): from 39 s (1 face) to 4.8 min (13 faces) on 16 vCPUs (AMD EPYC), summing to 6.4 min.", "r²SCAN relaxation in a fixed cell, 2 runs (16 k-points, cell with vacuum): 8 s (16 atoms, 3 steps) and 9 s (24 atoms, 2 steps) on 4 vCPUs (Intel Xeon).", "r²SCAN relaxation in a fixed cell, 4 runs (cell with vacuum): from 6 s (24 atoms, 12 k-points, 3 steps) to 26 s (48 atoms, 8 k-points, 4 steps) on 16 vCPUs, summing to 60 s.", "r²SCAN single point, 11 runs: from 5 s (8 atoms, 100 k-points) to 31 s (32 atoms, 15 k-points, cell with vacuum) on 4 vCPUs (Intel Xeon), summing to 2.2 min.", "r²SCAN single point (48 atoms, 15 k-points, cell with vacuum): 15 s on 16 vCPUs (Intel Xeon).", "r²SCAN single point with band energies, 3 runs (cell with vacuum): from 4 s (24 atoms, 25 k-points, bands at 16 k-points) to 61 s (48 atoms, 15 k-points, bands at 32 k-points) on 16 vCPUs, summing to 1.7 min.", "r²SCAN single point with band energies, 2 runs (8 atoms, bands at 1 k-point): 4 s (75 k-points) and 5 s (196 k-points) on 4 vCPUs (Intel Xeon).", "HSE06 single point with band energies (8 atoms, 196 k-points, bands at 2 k-points): 10 s on 16 vCPUs (AMD EPYC).", "HSE06 single point, 3 runs (cell with vacuum): from 7 s (16 atoms, 9 k-points) to 41 s (24 atoms, 6 k-points) on 16 vCPUs (Intel Xeon), summing to 71 s.", "Together these used 3.0 vCPU-hours.", "These runs were for 3 cuts of its faces together."]}}